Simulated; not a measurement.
{"series": "Binding of C₄H₄O₆²⁻, to give M(II) with 1 × L-tartrate, at a net charge of 0", "what_changes": "the element M", "about": "These values are gathered from the members' own records, and the series may have further members that aren't given here. A pair of members is compared in the methods that have both. The methods disagree on it if two put it in opposite orders, each by more than any stated margin, and it's otherwise too close to tell if one is within that margin. Signs are counted likewise. A percentage is null where the mean size is within the margin. Agreement between methods doesn't show that they're right.", "quantities": [{"quantity": "log₁₀ K of binding, with 12 outer waters", "methods_and_checks": ["Single points in def2-TZVPD and SMD water, with any CCSD(T) in a local approximation (DLPNO) and near its basis limit, on B3LYP-D4's structures and vibrations of the lowest forms that a learned potential proposed, at 25 °C. Any CCSD(T) has ωB97M-V's outer waters. All methods share their arrangements, which scatter by about 6 kJ/mol a solute, so small differences between members may be chance. Against 553 binding constants that were measured, or follow from measured constants, ωB97M-V's values with 12 outer waters were 2.5 powers of ten off on average (50% of their mean size), with a mean error of +1.8. The other methods' average misses were: PBE0-D3(BJ) 3.3, r²SCAN-D4 2.9, CCSD(T) 2.5 (on 131). Between like-charged cases that differ only in the ion or the ligand, the 2741 changes were off by 67% of their measured mean size, and 92% of the 1754 of a power of ten or more had the right sign. Within one oxidation state, the 2708 changes were off by 67% of their measured mean size, and 92% of the 1736 of a power of ten or more had the right sign. The check of ωB97M-V, whose marks were 2 powers of ten, 50% and 85%, was missed."], "members": [{"member": "Mg", "note": "[Mg(H₂O)₆]²⁺ + C₄H₄O₆²⁻ ⇌ [Mg(C₄H₄O₆)(H₂O)₅] + H₂O.", "ωB97M-V": 5.3, "PBE0-D3(BJ)": 5.8, "r²SCAN-D4": 6.0}, {"member": "Ca", "note": "[Ca(H₂O)₈]²⁺ + C₄H₄O₆²⁻ ⇌ [Ca(C₄H₄O₆)(H₂O)₅] + 3 H₂O.", "ωB97M-V": 6.5, "PBE0-D3(BJ)": 8.9, "r²SCAN-D4": 7.6}, {"member": "Mn", "note": "[Mn(H₂O)₆]²⁺ + C₄H₄O₆²⁻ ⇌ [Mn(C₄H₄O₆)(H₂O)₃] + 3 H₂O.", "ωB97M-V": 2.1, "PBE0-D3(BJ)": 3.9, "r²SCAN-D4": 3.5}, {"member": "Fe", "note": "[Fe(H₂O)₆]²⁺ + C₄H₄O₆²⁻ ⇌ [Fe(C₄H₄O₆)(H₂O)₃] + 3 H₂O.", "ωB97M-V": 6.0, "PBE0-D3(BJ)": 8.9, "r²SCAN-D4": 7.7}, {"member": "Co", "note": "[Co(H₂O)₆]²⁺ + C₄H₄O₆²⁻ ⇌ [Co(C₄H₄O₆)(H₂O)₃] + 3 H₂O.", "ωB97M-V": 5.5, "PBE0-D3(BJ)": 8.1, "r²SCAN-D4": 7.2}, {"member": "Ni", "note": "[Ni(H₂O)₆]²⁺ + C₄H₄O₆²⁻ ⇌ [Ni(C₄H₄O₆)(H₂O)₅] + H₂O.", "ωB97M-V": 6.2, "PBE0-D3(BJ)": 7.1, "r²SCAN-D4": 7.5}, {"member": "Cu", "note": "[Cu(H₂O)₆]²⁺ + C₄H₄O₆²⁻ ⇌ [Cu(C₄H₄O₆)(H₂O)₃] + 3 H₂O.", "ωB97M-V": 9.8, "PBE0-D3(BJ)": 10.8, "r²SCAN-D4": 11.5}, {"member": "Zn", "note": "[Zn(H₂O)₆]²⁺ + C₄H₄O₆²⁻ ⇌ [Zn(C₄H₄O₆)(H₂O)₅] + H₂O.", "ωB97M-V": 6.2, "PBE0-D3(BJ)": 6.5, "r²SCAN-D4": 6.6}, {"member": "Ge", "note": "[Ge(H₂O)₄]²⁺ + C₄H₄O₆²⁻ ⇌ [Ge(C₄H₄O₆)(H₂O)] + 3 H₂O.", "ωB97M-V": 12.9, "PBE0-D3(BJ)": 14.3, "r²SCAN-D4": 13.3}, {"member": "Sr", "note": "[Sr(H₂O)₉]²⁺ + C₄H₄O₆²⁻ ⇌ [Sr(C₄H₄O₆)(H₂O)₆] + 3 H₂O.", "ωB97M-V": 0.5, "PBE0-D3(BJ)": 4.0, "r²SCAN-D4": 2.2}, {"member": "Cd", "note": "[Cd(H₂O)₇]²⁺ + C₄H₄O₆²⁻ ⇌ [Cd(C₄H₄O₆)(H₂O)₅] + 2 H₂O.", "ωB97M-V": 3.5, "PBE0-D3(BJ)": 4.9, "r²SCAN-D4": 4.8}, {"member": "Ba", "note": "[Ba(H₂O)₉]²⁺ + C₄H₄O₆²⁻ ⇌ [Ba(C₄H₄O₆)(H₂O)₆] + 3 H₂O.", "ωB97M-V": 3.8, "PBE0-D3(BJ)": 6.0, "r²SCAN-D4": 5.1}, {"member": "Pb", "note": "[Pb(H₂O)₆]²⁺ + C₄H₄O₆²⁻ ⇌ [Pb(C₄H₄O₆)(H₂O)₂] + 4 H₂O.", "ωB97M-V": 4.4, "PBE0-D3(BJ)": 6.5, "r²SCAN-D4": 5.6}], "agreement": {"margin": 0.5, "all methods": {"on_each_member's_sign": {"agree": 12, "disagree": 0, "too_close_to_tell": 1}, "on_each_pair's_order": {"agree": 60, "disagree": 3, "too_close_to_tell": 15}}, "PBE0-D3(BJ) against ωB97M-V": {"on_each_member's_sign": {"agree": 12, "disagree": 0, "too_close_to_tell": 1}, "on_each_pair's_order": {"agree": 61, "disagree": 3, "too_close_to_tell": 14}, "mean_difference": 1.77, "mean_absolute_difference_as_percent_of_the_mean_size": 31.6, "mean_absolute_difference_in_changes_between_members_as_percent_of_their_mean_size": 32.6}, "r²SCAN-D4 against ωB97M-V": {"on_each_member's_sign": {"agree": 12, "disagree": 0, "too_close_to_tell": 1}, "on_each_pair's_order": {"agree": 64, "disagree": 1, "too_close_to_tell": 13}, "mean_difference": 1.22, "mean_absolute_difference_as_percent_of_the_mean_size": 21.9, "mean_absolute_difference_in_changes_between_members_as_percent_of_their_mean_size": 15.0}}}, {"quantity": "log₁₀ K of binding, with no outer waters", "methods_and_checks": ["Single points in def2-TZVPD and SMD water, with any CCSD(T) in a local approximation (DLPNO) and near its basis limit, on B3LYP-D4's structures and vibrations of the lowest forms that a learned potential proposed, at 25 °C. Each species' form was chosen by ωB97M-V, allowing for outer waters, and so needn't be its lowest without them, or in another method. Against 553 binding constants that were measured, or follow from measured constants, ωB97M-V's values with no outer waters were 9.3 powers of ten off on average (185% of their mean size), with a mean error of +9.3. The other methods' average misses were: PBE0-D3(BJ) 10.0, r²SCAN-D4 10.1, LC-ωPBE-D3(BJ) 10.4, CCSD(T) 9.1 (on 188). Between like-charged cases that differ only in the ion or the ligand, the 2741 changes were off by 121% of their measured mean size, and 93% of the 1754 of a power of ten or more had the right sign. Within one oxidation state, the 2708 changes were off by 120% of their measured mean size, and 93% of the 1736 of a power of ten or more had the right sign. The check of ωB97M-V, whose marks were 2 powers of ten, 50% and 85%, was missed."], "members": [{"member": "Mg", "note": "[Mg(H₂O)₆]²⁺ + C₄H₄O₆²⁻ ⇌ [Mg(C₄H₄O₆)(H₂O)₅] + H₂O.", "ωB97M-V": 7.2, "PBE0-D3(BJ)": 7.6, "r²SCAN-D4": 8.1, "LC-ωPBE-D3(BJ)": 6.7}, {"member": "Ca", "note": "[Ca(H₂O)₉]²⁺ + C₄H₄O₆²⁻ ⇌ [Ca(C₄H₄O₆)(H₂O)₅] + 4 H₂O.", "ωB97M-V": 10.2, "PBE0-D3(BJ)": 10.6, "r²SCAN-D4": 9.4, "LC-ωPBE-D3(BJ)": 11.7}, {"member": "Mn", "note": "[Mn(H₂O)₆]²⁺ + C₄H₄O₆²⁻ ⇌ [Mn(C₄H₄O₆)(H₂O)₃] + 3 H₂O.", "ωB97M-V": 9.9, "PBE0-D3(BJ)": 9.9, "r²SCAN-D4": 9.7, "LC-ωPBE-D3(BJ)": 10.7}, {"member": "Fe", "note": "[Fe(H₂O)₆]²⁺ + C₄H₄O₆²⁻ ⇌ [Fe(C₄H₄O₆)(H₂O)₃] + 3 H₂O.", "ωB97M-V": 10.2, "PBE0-D3(BJ)": 10.2, "r²SCAN-D4": 10.2, "LC-ωPBE-D3(BJ)": 11.0}, {"member": "Co", "note": "[Co(H₂O)₆]²⁺ + C₄H₄O₆²⁻ ⇌ [Co(C₄H₄O₆)(H₂O)₃] + 3 H₂O.", "ωB97M-V": 10.4, "PBE0-D3(BJ)": 10.3, "r²SCAN-D4": 10.3, "LC-ωPBE-D3(BJ)": 11.2}, {"member": "Ni", "note": "[Ni(H₂O)₆]²⁺ + C₄H₄O₆²⁻ ⇌ [Ni(C₄H₄O₆)(H₂O)₅] + H₂O.", "ωB97M-V": 10.2, "PBE0-D3(BJ)": 10.5, "r²SCAN-D4": 11.5, "LC-ωPBE-D3(BJ)": 9.7}, {"member": "Cu", "note": "[Cu(H₂O)₆]²⁺ + C₄H₄O₆²⁻ ⇌ [Cu(C₄H₄O₆)(H₂O)₃] + 3 H₂O.", "ωB97M-V": 13.5, "PBE0-D3(BJ)": 13.8, "r²SCAN-D4": 14.6, "LC-ωPBE-D3(BJ)": 14.9}, {"member": "Zn", "note": "[Zn(H₂O)₆]²⁺ + C₄H₄O₆²⁻ ⇌ [Zn(C₄H₄O₆)(H₂O)₅] + H₂O.", "ωB97M-V": 8.5, "PBE0-D3(BJ)": 8.8, "r²SCAN-D4": 9.6, "LC-ωPBE-D3(BJ)": 7.8}, {"member": "Ge", "note": "[Ge(H₂O)₄]²⁺ + C₄H₄O₆²⁻ ⇌ [Ge(C₄H₄O₆)(H₂O)] + 3 H₂O.", "ωB97M-V": 26.7, "PBE0-D3(BJ)": 27.5, "r²SCAN-D4": 27.0, "LC-ωPBE-D3(BJ)": 29.0, "CCSD(T)": 30.3}, {"member": "Sr", "note": "[Sr(H₂O)₉]²⁺ + C₄H₄O₆²⁻ ⇌ [Sr(C₄H₄O₆)(H₂O)₆] + 3 H₂O.", "ωB97M-V": 5.2, "PBE0-D3(BJ)": 5.5, "r²SCAN-D4": 5.2, "LC-ωPBE-D3(BJ)": 5.4}, {"member": "Cd", "note": "[Cd(H₂O)₇]²⁺ + C₄H₄O₆²⁻ ⇌ [Cd(C₄H₄O₆)(H₂O)₅] + 2 H₂O.", "ωB97M-V": 6.9, "PBE0-D3(BJ)": 7.1, "r²SCAN-D4": 7.2, "LC-ωPBE-D3(BJ)": 7.1}, {"member": "Ba", "note": "[Ba(H₂O)₉]²⁺ + C₄H₄O₆²⁻ ⇌ [Ba(C₄H₄O₆)(H₂O)₆] + 3 H₂O.", "ωB97M-V": 4.8, "PBE0-D3(BJ)": 4.9, "r²SCAN-D4": 4.3, "LC-ωPBE-D3(BJ)": 5.2}, {"member": "Pb", "note": "[Pb(H₂O)₆]²⁺ + C₄H₄O₆²⁻ ⇌ [Pb(C₄H₄O₆)(H₂O)] + 5 H₂O.", "ωB97M-V": 12.0, "PBE0-D3(BJ)": 12.1, "r²SCAN-D4": 10.7, "LC-ωPBE-D3(BJ)": 13.7, "CCSD(T)": 14.9}], "agreement": {"margin": 0.5, "all methods": {"on_each_member's_sign": {"agree": 13, "disagree": 0}, "on_each_pair's_order": {"agree": 61, "disagree": 6, "too_close_to_tell": 11}}, "PBE0-D3(BJ) against ωB97M-V": {"on_each_member's_sign": {"agree": 13, "disagree": 0}, "on_each_pair's_order": {"agree": 66, "disagree": 0, "too_close_to_tell": 12}, "mean_difference": 0.238, "mean_absolute_difference_as_percent_of_the_mean_size": 2.4, "mean_absolute_difference_in_changes_between_members_as_percent_of_their_mean_size": 4.9}, "r²SCAN-D4 against ωB97M-V": {"on_each_member's_sign": {"agree": 13, "disagree": 0}, "on_each_pair's_order": {"agree": 61, "disagree": 1, "too_close_to_tell": 16}, "mean_difference": 0.162, "mean_absolute_difference_as_percent_of_the_mean_size": 5.8, "mean_absolute_difference_in_changes_between_members_as_percent_of_their_mean_size": 17.4}, "LC-ωPBE-D3(BJ) against ωB97M-V": {"on_each_member's_sign": {"agree": 13, "disagree": 0}, "on_each_pair's_order": {"agree": 66, "disagree": 0, "too_close_to_tell": 12}, "mean_difference": 0.646, "mean_absolute_difference_as_percent_of_the_mean_size": 8.7, "mean_absolute_difference_in_changes_between_members_as_percent_of_their_mean_size": 20.4}, "CCSD(T) against ωB97M-V": {"on_each_member's_sign": {"agree": 2, "disagree": 0}, "on_each_pair's_order": {"agree": 1, "disagree": 0}, "mean_difference": 3.25, "mean_absolute_difference_as_percent_of_the_mean_size": 16.8, "mean_absolute_difference_in_changes_between_members_as_percent_of_their_mean_size": 4.8}}}, {"quantity": "the product's shortest bond from the centre to that ligand, in Å", "methods_and_checks": ["B3LYP-D4 in C-PCM water, with no outer waters. Each species' form was chosen by ωB97M-V, allowing for outer waters, and so needn't be its lowest without them, or in another method."], "members": [{"member": "Mg", "note": "In [Mg(C₄H₄O₆)(H₂O)₅].", "B3LYP-D4": 2.055}, {"member": "Ca", "note": "In [Ca(C₄H₄O₆)(H₂O)₅].", "B3LYP-D4": 2.409}, {"member": "Mn", "note": "In [Mn(C₄H₄O₆)(H₂O)₃].", "B3LYP-D4": 2.145}, {"member": "Fe", "note": "In [Fe(C₄H₄O₆)(H₂O)₃].", "B3LYP-D4": 2.065}, {"member": "Co", "note": "In [Co(C₄H₄O₆)(H₂O)₃].", "B3LYP-D4": 2.064}, {"member": "Ni", "note": "In [Ni(C₄H₄O₆)(H₂O)₅].", "B3LYP-D4": 2.052}, {"member": "Cu", "note": "In [Cu(C₄H₄O₆)(H₂O)₃].", "B3LYP-D4": 1.973}, {"member": "Zn", "note": "In [Zn(C₄H₄O₆)(H₂O)₅].", "B3LYP-D4": 2.078}, {"member": "Ge", "note": "In [Ge(C₄H₄O₆)(H₂O)].", "B3LYP-D4": 1.87}, {"member": "Sr", "note": "In [Sr(C₄H₄O₆)(H₂O)₆].", "B3LYP-D4": 2.59}, {"member": "Cd", "note": "In [Cd(C₄H₄O₆)(H₂O)₅].", "B3LYP-D4": 2.354}, {"member": "Ba", "note": "In [Ba(C₄H₄O₆)(H₂O)₆].", "B3LYP-D4": 2.77}, {"member": "Pb", "note": "In [Pb(C₄H₄O₆)(H₂O)].", "B3LYP-D4": 2.377}]}]}